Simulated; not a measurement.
{"formula": "Sc2MnGeSi", "space_group": "C2/m", "property": "orbital make-up of the electronic states", "method": {"name": "r²SCAN, with Löwdin's projections of the states", "program": "our DFT code", "known_error": "In our tests on 61 crystals, our DFT code and VASP agreed within 0.05 eV on a centre and 1 point on a share nine times in ten, but another choice of orbitals often changes a share by 10 to 60% of itself, and typically moves a centre by 0.1 eV, or by 0.3 for an early metal's d and 0.7 for a metal's p."}, "notes": ["Our DFT code projects the states on free atoms' orbitals, made orthogonal by Löwdin's method, and our own script averages over energy, so counts and shares are approximate.", "A shell's centre is the mean energy of the middle 80% of its filled states, over all its element's atoms, and its marks are the means around their 10% and 90% points. Its count includes its share of the bonds, so a formally empty shell has one too.", "Energies are from the Fermi level, and states are counted down to −12 eV, or −17 for Sc 3d, Ge 4s, Ge 4p and Si 3p. A shell may have gaps between its marks, so its centre is a mean and needn't be a level. Weight in a distant band can pull a mark far out, and the centre too.", "Densities of states are of both spins, and are converged to about 5%, except beside narrow peaks and in dips. Those at the Fermi level are averaged over about 0.1 eV, so beside a steep edge they take in its tail.", "The rest of the states lies in shells that aren't named, such as most elements' outer s, or in no orbital, as between the atoms. Most metals' empty p shells aren't projected on, so their neighbours' counts and shares take in part of that weight.", "The d shell of Sc is wide enough to take in part of the neighbours' states, so its weight in the filled states and at the Fermi level can be too high.", "The remaining notes are on the crystal's structure and ground state.", "r²SCAN can give a metal moments that are too large, or that the real one lacks, and can choose the wrong order."], "structure": {"cell": {"a": 10.276, "b": 4.02, "c": 9.605, "beta": 117.9}, "sites": [["Sc", "4i", 0.0069, 0, 0.1747], ["Sc", "4i", 0.1846, 0, 0.6109], ["Mn", "4i", 0.2746, 0, 0.1295], ["Ge", "4i", 0.4764, 0, 0.6183], ["Si", "4i", 0.3662, 0, 0.934]], "relaxed_in": "r²SCAN", "starting_structure": "a calculated one from the Open Quantum Materials Database"}, "values": {"filled_shells": {"Sc 3d": {"electrons_per_atom": 1.9, "centre_eV": -1.98, "lower_mark_eV": -6.0, "upper_mark_eV": -0.5}, "Mn 3d": {"electrons_per_atom": 5.7, "centre_eV": -2.82, "lower_mark_eV": -4.3, "upper_mark_eV": -0.9}, "Ge 4s": {"electrons_per_atom": 1.4, "centre_eV": -9.05, "lower_mark_eV": -10.6, "upper_mark_eV": -5.9}, "Ge 4p": {"electrons_per_atom": 3.3, "centre_eV": -2.94, "lower_mark_eV": -5.6, "upper_mark_eV": -1.3}, "Si 3p": {"electrons_per_atom": 3.3, "centre_eV": -3.43, "lower_mark_eV": -6.2, "upper_mark_eV": -1.2}}, "states_at_the_fermi_level_per_eV_per_atom": 0.35, "mean_states_per_eV_per_atom_in_ranges_from_the_fermi_level": {"−1.5 to 0 eV": 0.52, "−0.3 to 0 eV": 0.23, "0 to 0.3 eV": 0.57, "0 to 1.5 eV": 0.73}, "shares_at_the_fermi_level_percent": {"Sc 3d": 58, "Mn 3d": 20, "Ge 4p": 8, "Si 3p": 4, "Ge 4s": 1, "the rest": 9}, "states_at_the_fermi_level_per_eV_per_atom_of_its_element": {"Sc 3d": 0.5, "Mn 3d": 0.35, "Ge 4s": 0.013, "Ge 4p": 0.14, "Si 3p": 0.07}}, "ground_state": {"method": "r²SCAN", "program": "our DFT code", "energy_above_hull_meV_per_atom": 0, "magnetic_order": "antiferromagnetic"}, "notes_on_the_results": {"notes": ["Within 1.5 eV of the Fermi level the density of states, per eV and atom and averaged over about 0.1 eV, is highest (1.02) at +1.10 eV. Within 1.5 eV of the Fermi level it is lowest (0.20) at −0.15 eV."]}, "run_times": {"this_property": ["Our DFT code, r²SCAN single point with density of states (10 atoms, 10×10×10 k-mesh, 18×18×18 k-mesh for the density of states, spin-polarised): 6.2 min on 16 vCPUs (AMD EPYC)."]}}